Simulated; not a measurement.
{"formula": "C2H18N8O8P2", "space_group": "P-1", "property": "point defect", "of": {"defect": "N vacancy", "site": ["N", "2i", 0.3668, 0.2147, 0.5606]}, "method": {"name": "r²SCAN+rVV10 supercell at one k-point, searched from several starting structures in PBEsol, corrected for its size, and set against HSE06's band edges", "program": "VASP 6.6.1, with our DFT code for the band edges and the permittivity, and pydefect 0.10.1 for the correction", "known_error": "Seven anion vacancies' levels were 0.6 eV from measured ones on average; formation energies were 0.5 eV off for Schottky and Frenkel pairs, nearly all in halides, and a like calculation of neutral oxygen vacancies was 0.8 eV off."}, "notes": ["Only the nearest neighbours are listed, so longer bonds may be left out.", "The remaining notes are on the crystal's structure and ground state.", "The gap in r²SCAN+rVV10 is typically 20 to 30% too narrow, by our tests."], "caution": "Some of these results are doubtful; see the notes after them.", "values": {"stable_charges": null, "transition_levels": null, "formation_energy_with_fermi_level_at_valence_band_top_eV": null, "formation_energy_with_fermi_level_in_mid_gap_eV": null}, "structure": {"cell": {"a": 6.736, "b": 6.649, "c": 7.363, "alpha": 84.74, "beta": 80.24, "gamma": 81.77}, "sites": [["C", "2i", 0.0567, 0.2425, 0.4457], ["H", "1a", 0, 0, 0], ["H", "1d", 0.5, 0, 0], ["H", "2i", 0.0752, 0.2329, 0.7211], ["H", "2i", 0.0888, 0.2382, 0.1655], ["H", "2i", 0.22, 0.7055, 0.6319], ["H", "2i", 0.221, 0.7159, 0.3945], ["H", "2i", 0.3142, 0.2156, 0.26], ["H", "2i", 0.4119, 0.3314, 0.6163], ["H", "2i", 0.4132, 0.086, 0.6369], ["H", "2i", 0.444, 0.488, 0.8447], ["P", "2i", 0.2874, 0.7487, 0.9995], ["O", "2i", 0.0572, 0.8239, 0.0336], ["O", "2i", 0.3086, 0.5829, 0.8544], ["O", "2i", 0.3624, 0.6537, 0.1741], ["O", "2i", 0.4071, 0.9213, 0.9067], ["N", "2i", 0.1536, 0.2425, 0.5897], ["N", "2i", 0.1608, 0.2318, 0.2765], ["N", "2i", 0.1454, 0.7494, 0.5231], ["N", "2i", 0.3668, 0.2147, 0.5606]], "relaxed_in": "r²SCAN+rVV10", "starting_structure": "a calculated one from the Materials Project"}, "ground_state": {"method": "r²SCAN+rVV10", "program": "our DFT code", "energy_above_hull_meV_per_atom": 96, "magnetic_order": "none"}, "notes_on_the_results": {"notes": ["By its imaginary polar vibration the perfect crystal would distort at 0 K, and these numbers are for the undistorted form.", "Charges from +3 to −1 were calculated, in a supercell of 114 atoms whose images lie 9.5 Å apart. There, at one mean-value k-point, away from Γ, VASP relaxed 19 defect structures with PBEsol, and then, with r²SCAN+rVV10, the best at each charge that the defect held. A relaxation stops, often at its first step in the second functional, once it is predicted to gain under 4 meV more in the first or 8 meV in the second, and that gain is counted. One that runs out of steps may have up to 50 meV left. The size correction (after Kumagai and Oba) uses a static permittivity taken as 4 to over 200 by axis. In our DFT code's perturbation theory with r²SCAN a polar vibration is imaginary, at 747i cm⁻¹, so the crystal has no static permittivity of its own, and that vibration is taken as real and very soft. Of three sites it is on the one that is lowest at a charge of +1, by 0.05 and 1.81 eV in PBEsol. Its other charges were started only there, and on another site its levels may differ. Of the four sites that N has, only three were calculated.", "In our DFT code's perturbation theory with r²SCAN a polar vibration at Γ is imaginary, at 747i cm⁻¹, so the crystal would distort, unless zero-point motion or heat holds it. The numbers below are for its undistorted form, and may include some of that distortion's gain. Any correction for the cell's size uses a stand-in for its permittivity. So they are printed only as calculated, and, whatever is said below, none counts as a value.", "The band edges are HSE06's, by our DFT code, 6.7 eV apart. Aligned by the mean electrostatic potential, HSE06's valence-band top lies 0.67 eV below r²SCAN+rVV10's, and its conduction-band bottom 0.50 eV above r²SCAN+rVV10's, whose gap is 5.56 eV with the supercell's settings. Unless it is said below, a deep level stays put while those edges move, so its depth changes by that edge's shift.", "The defect's levels aren't settled, since at a charge of +1 a run didn't finish or didn't settle, and at a charge of +3 and +2 the whole cell rearranged. Started from the same rearrangement, the perfect supercell gains nothing that matters in PBEsol, so the rearrangement is the defect's own, and reaches too far for this cell.", "The study goes on without counting those runs of the defect, so none of the numbers below is settled. That leaves no calculated state at a charge of +3 and +2, though one there may be stable. It may lie far lower, so any formation energy below may be far too high, and any charge beyond those that were calculated is a guess. As the Fermi level rises through the gap, the defect's charge goes from +1 to 0, then −1. (+1/0) isn't settled: it comes out 2.28 eV above the valence-band top and 4.45 eV below the conduction-band bottom, but would move towards the trapped hole's level by as much as that one is too deep. The crossing (+1/−1) doesn't depend on that, and lies 2.44 eV above the valence-band top. (0/−1) lies 2.61 eV above the valence-band top and 4.12 eV below the conduction-band bottom: its hole traps itself on a single N (one with 1 C and 1 H neighbours). That comes from the closed shell's own orbital, counted from the band edge, which avoids the self-interaction that spreads such a carrier. This level moves with that edge, so HSE06's shift is no part of its depth.", "At a charge of +1, one H atom nearby moves 1.9 Å away from the site, and then has 1 N at 1.04 Å, while 2 other H atoms move 1.4 to 1.6 Å, and 6 atoms have between them formed 2 H–N bonds of 1.01 to 1.04 Å and 1 H–O bond of 1.23 Å. At a charge of −1, one N atom nearby moves 2.1 Å, to lie between two empty sites, and then has 3 H at 1.02 Å, and 4 atoms have between them formed 2 H–N bonds of 1.01 to 1.08 Å. At a charge of 0 the defect has the trapped hole. 66% of its orbital is on one N, with 21% in all on two more N nearby. The first N's bond to H, of 1.02 Å, hardly changes, and its bond to C, of 1.30 Å, lengthens by 0.06 Å. The N moves 0.25 Å relative to those neighbours. Farther out, two H at 1.89 to 3.23 Å move most, by 0.90 to 1.08 Å.", "Formation energy, not settled: −1.43 eV with the Fermi level in mid-gap (−2.94 eV at the valence-band top and −4.79 eV at the conduction-band bottom), with a chemical potential, counted from the element at 0 K, of 0.00 eV for N, in equilibrium with elemental C, solid (NH₄)₂HPO₄ from the Materials Project, solid C₃H₃O₃N₃ from the Materials Project and solid (NH₄)₄P₄O₁₂ from the Materials Project. By these energies the crystal can't form from H₂, N₂ and O₂ at 1000 K and 1 bar (−0.71 eV for H, −1.03 eV for N and −1.10 eV for O), so, of the growths that its competing phases allow, the one that needs the least of those gases is taken, whether or not it is the best. Where the energy is below zero, the defect would form until it had moved the Fermi level. These energies put the crystal 91 meV per atom above its competing phases of other formulas, so it is taken as level with them, which narrows the chemical potentials' range or fixes them.", "At a charge of 0 the defect can capture an electron from the conduction-band bottom, which frees 4.12 eV. Its luminescence isn't settled, since its levels aren't, so these numbers are only for information. The atoms then move, by 4.7 amu^½ Å in mass-weighted distance, and give 1.61 eV to phonons, so the emission peaks at 2.51 eV. Of that relaxation, 0.66 eV is the correction for the cell's size, mostly for the ions' polarisation beyond it. The motion and its forces are only those within the cell. By the forces that set off that motion, the phonons' mean energy is 129 meV, and so the Huang–Rhys factor is 12. That makes the band 1.07 eV wide at half its height in the cold, and 1.08 eV at 300 K. The two states' parabolas cross 0.98 eV up, which is the classical barrier to capture without light. Any error in HSE06's gap passes into these energies.", "At a charge of +3, +2 and +1 at least one starting structure didn't settle, or rearranged the whole cell, and is left out.", "These further numbers aren't settled. States at a charge of +3 and +2 aren't counted, since the whole cell rearranged. If they are counted, then by r²SCAN+rVV10's own states, at +3, +2, +1, 0 and −1, without the trapped one, (+3/+2) lies 1.48 eV above the valence-band top, and (+2/+1) lies 1.93 eV above the valence-band top."]}, "run_times": {"this_property": ["Our DFT code, r²SCAN single point, 2 runs (38 atoms): 7 s (36 k-points) and 15 s (140 k-points) on 16 vCPUs (AMD EPYC).", "Our DFT code, r²SCAN single point with band energies, 2 runs (38 atoms, 36 k-points): 8 s (bands at 37 k-points) and 17 s (bands at 125 k-points) on 16 vCPUs (AMD EPYC).", "Our DFT code, HSE06 single point with band energies (38 atoms, 3×3×3 k-mesh, bands at 3 k-points): 2.6 min on 16 vCPUs (Intel Xeon).", "Our DFT code, r²SCAN single point with band energies (38 atoms, 64 k-points, bands at 4 k-points): 11 s on 16 vCPUs (Intel Xeon).", "Our DFT code, r²SCAN DFPT Γ-point phonons, permittivity and Born charges with their ground state (38 atoms, 36 k-points, further k-points of its own for the field's response): 81 s on 16 vCPUs (Intel Xeon).", "pydefect, finite-size charge corrections, 32 runs: 3 to 12 s each on 4 vCPUs, summing to 4.4 min.", "Its runs, timed or not, include those on the perfect crystal, and any on an element, but not those behind its hull of competing phases."]}}